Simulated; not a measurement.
{"material": "amorphous Al₂O₃ on InGaP₂", "family": "amorphous insulators on silicon, germanium and other cubic channels", "design": {"channel": "InGaP2", "host": "Al", "guest": null, "share": 0.5, "nitrogen": 0}, "what": "one periodic stack of amorphous Al₂O₃ and InGaP₂(001), with two interfaces", "formula": "Al62Ga24In24O105P40", "method": "A stack is periodic, with two abrupt interfaces on InGaP₂(001), and has no native oxide, interlayer, hydrogen or fixed charge. Both of the channel's faces end in Ga and In. The insulator has just enough extra anions to take the electrons of the faces' cut bonds. The channel is an unstrained, ordered cell of eight atoms, and not a random alloy. The insulator was melted and quenched between the faces by the learned potential PET-MAD, with every mass set to 25 u, under restraints that keep the channel whole, its back bonds free of anions, the anions apart and the film unpolarised. Then r²SCAN relaxed it for up to about eight steps at one k-point, with the channel's inner planes held, and lined up the two sides by the potentials at their atoms. The insulator's edges are medians over 6 cells of the glass alone, which PET-MAD quenched and r²SCAN relaxed. They are from PBE0 with 1/ε∞ of exact exchange, in one snapshot of PET-MAD's zero-point and 300 K vibrations. The channel's edges are HSE06's at r²SCAN's lattice, with the valence edge raised as spin–orbit coupling raises r²SCAN's. The code is our DFT code, but for the channel's lattice and spin–orbit shift and the glass's ε∞, which are VASP's.", "check_against_measurements": {"summary": "This method failed its check, against internal photoemission from one group on 12 channels and photoemission from seven groups on silicon. Between channels, a change in the insulator's conduction edge over the channel's valence edge was 0.68 eV off (root mean square), where 0.5 was allowed and predicting no change gives 0.70. A change of insulator was 0.69 eV off for electrons, against 0.64, and 0.87 for holes, against 0.92. Without silica, both were about twice as far off as predicting no change. Against internal photoemission, the conduction edges of insulators other than silica lay 0.5 eV too low on silicon, on average, and 0.5 eV too high on germanium. Barriers for holes were 0.7 eV too high on average, and Al₂O₃'s and HfO₂'s on silicon 0.9 to 2.3 eV too high. Nine of the alloy channels weren't compared, SiGe among them. The channel's gap, which the barrier for electrons subtracts, is unchecked, as are the density, the permittivity and the bonds.", "properties": {}}, "caveats": ["The potential feels no long-range field, and it sets where the ions near the interface end up, and so the interface's dipole. Melting eight pairs again in r²SCAN moved their mean barriers by up to 0.7 eV, and the standard errors leave that out.", "A stack has a gap if r²SCAN gives it over 0.3 eV at its one k-point. The others are averaged in, and the mean is unsound if they are the majority.", "By our own rule, a cell is partly crystallised if its cations' strongest Bragg peak is over half a perfect crystal's. Glassy ones have 0.15 to 0.4 of it, and some lie between.", "The hybrid's gaps of these glasses can miss those of real films by about 2 eV either way. Silica's is 9.9 eV against a measured 8.9 (Afanas'ev and Stesmans, 2000)."], "this_stack": {"electron_barrier_ev": 2.337, "hole_barrier_ev": 3.172, "r2scan_gap_at_one_k_point_ev": 1.969}, "mean_of_all_stacks": {"electron_barrier_ev": 2.255, "hole_barrier_ev": 3.254, "percent_with_a_gap": 100.0}, "partly_crystallised": false, "strongest_bragg_peak_of_the_cations": 0.205, "mean_atom_of_the_channel_faces": {"bonds_to_insulator_anions": 2.25, "bonds_to_insulator_cations": 0.375, "bonds_along_the_face": 0.0, "share_with_under_four_bonds": 0.0}, "largest_force_left_ev_angstrom": 0.102, "quench_ps": 13.8, "structure_from_learned_potential": {"lattice_angstrom": [[11.355, 0.0, 0.0], [0.0, 11.355, 0.0], [0.0, 0.0, 32.072]], "sites_fractional": [["Ga", 0.0385, 0.0104, 0.4429], ["In", 0.2545, 0.2268, 0.4468], ["Ga", 0.0115, 0.4967, 0.4274], ["In", 0.2294, 0.738, 0.4527], ["Ga", 0.5423, 0.0383, 0.4343], ["In", 0.7951, 0.2684, 0.4464], ["Ga", 0.541, 0.515, 0.4411], ["In", 0.7565, 0.7412, 0.4356], ["P", 0.1337, 0.361, 0.3941], ["P", 0.3971, 0.1344, 0.3966], ["P", 0.1208, 0.8653, 0.3996], ["P", 0.3962, 0.6386, 0.4042], ["P", 0.6344, 0.3715, 0.3999], ["P", 0.9088, 0.1279, 0.4008], ["P", 0.626, 0.8807, 0.3972], ["P", 0.8958, 0.6311, 0.3913], ["Ga", 0.0085, 0.2526, 0.3521], ["In", 0.255, 0.0014, 0.3553], ["Ga", 0.0069, 0.756, 0.3509], ["In", 0.2628, 0.5088, 0.3563], ["Ga", 0.5098, 0.2599, 0.3535], ["In", 0.7632, 0.0097, 0.3548], ["Ga", 0.5004, 0.7546, 0.3547], ["In", 0.752, 0.5015, 0.3528], ["P", 0.1144, 0.125, 0.3098], ["P", 0.3856, 0.375, 0.3098], ["P", 0.1144, 0.625, 0.3098], ["P", 0.3856, 0.875, 0.3098], ["P", 0.6144, 0.125, 0.3098], ["P", 0.8856, 0.375, 0.3098], ["P", 0.6144, 0.625, 0.3098], ["P", 0.8856, 0.875, 0.3098], ["Ga", 0.0, 0.0, 0.2655], ["In", 0.25, 0.25, 0.2655], ["Ga", 0.0, 0.5, 0.2655], ["In", 0.25, 0.75, 0.2655], ["Ga", 0.5, 0.0, 0.2655], ["In", 0.75, 0.25, 0.2655], ["Ga", 0.5, 0.5, 0.2655], ["In", 0.75, 0.75, 0.2655], ["P", 0.1144, 0.375, 0.2213], ["P", 0.3856, 0.125, 0.2213], ["P", 0.1144, 0.875, 0.2213], ["P", 0.3856, 0.625, 0.2213], ["P", 0.6144, 0.375, 0.2213], ["P", 0.8856, 0.125, 0.2213], ["P", 0.6144, 0.875, 0.2213], ["P", 0.8856, 0.625, 0.2213], ["Ga", 0.0, 0.25, 0.177], ["In", 0.25, 0.0, 0.177], ["Ga", 0.0, 0.75, 0.177], ["In", 0.25, 0.5, 0.177], ["Ga", 0.5, 0.25, 0.177], ["In", 0.75, 0.0, 0.177], ["Ga", 0.5, 0.75, 0.177], ["In", 0.75, 0.5, 0.177], ["P", 0.1144, 0.125, 0.1328], ["P", 0.3856, 0.375, 0.1328], ["P", 0.1144, 0.625, 0.1328], ["P", 0.3856, 0.875, 0.1328], ["P", 0.6144, 0.125, 0.1328], ["P", 0.8856, 0.375, 0.1328], ["P", 0.6144, 0.625, 0.1328], ["P", 0.8856, 0.875, 0.1328], ["Ga", 0.9963, 0.0035, 0.0881], ["In", 0.2372, 0.2617, 0.0884], ["Ga", 0.994, 0.5066, 0.0904], ["In", 0.2494, 0.7547, 0.0856], ["Ga", 0.494, 0.0058, 0.0868], ["In", 0.7466, 0.2528, 0.0851], ["Ga", 0.4968, 0.5063, 0.0897], ["In", 0.7367, 0.763, 0.0886], ["P", 0.1061, 0.3958, 0.0443], ["P", 0.3655, 0.131, 0.0432], ["P", 0.1076, 0.8822, 0.0413], ["P", 0.3931, 0.6282, 0.0426], ["P", 0.6027, 0.3882, 0.0427], ["P", 0.8916, 0.1317, 0.0403], ["P", 0.6154, 0.8927, 0.0405], ["P", 0.8737, 0.6302, 0.0475], ["Ga", 0.9917, 0.2816, 0.9955], ["In", 0.1981, 0.049, 0.9972], ["Ga", 0.9738, 0.7593, 0.003], ["In", 0.2569, 0.5045, 0.998], ["Ga", 0.4594, 0.2779, 0.0038], ["In", 0.7768, 0.9942, 0.9923], ["Ga", 0.5154, 0.7483, 0.9985], ["In", 0.7431, 0.5169, 0.9984], ["Al", 0.6185, 0.0028, 0.6748], ["O", 0.9737, 0.0846, 0.7371], ["O", 0.1148, 0.1506, 0.5367], ["O", 0.9748, 0.6677, 0.9538], ["Al", 0.2085, 0.8436, 0.777], ["O", 0.2864, 0.6149, 0.516], ["O", 0.0876, 0.8556, 0.745], ["O", 0.728, 0.7585, 0.8193], ["Al", 0.8756, 0.2475, 0.6125], ["O", 0.4693, 0.7285, 0.8169], ["O", 0.3223, 0.7918, 0.5931], ["O", 0.6689, 0.4935, 0.6049], ["Al", 0.5871, 0.0455, 0.7607], ["Al", 0.1276, 0.4808, 0.8467], ["Al", 0.6445, 0.0669, 0.5093], ["Al", 0.5797, 0.1858, 0.5992], ["Al", 0.4125, 0.119, 0.6752], ["O", 0.2175, 0.5122, 0.7253], ["O", 0.6045, 0.888, 0.7632], ["O", 0.1877, 0.8273, 0.5128], ["O", 0.2619, 0.5393, 0.8302], ["Al", 0.6633, 0.3714, 0.6398], ["O", 0.5121, 0.3168, 0.6142], ["O", 0.0415, 0.4685, 0.7947], ["O", 0.5603, 0.6432, 0.5326], ["O", 0.9583, 0.8942, 0.8702], ["O", 0.4515, 0.5077, 0.7283], ["O", 0.7382, 0.4757, 0.7677], ["O", 0.3404, 0.19, 0.9196], ["Al", 0.998, 0.9552, 0.7699], ["O", 0.1622, 0.0451, 0.8792], ["O", 0.0836, 0.2331, 0.8013], ["Al", 0.9587, 0.1315, 0.5322], ["Al", 0.0874, 0.5754, 0.9325], ["O", 0.2083, 0.6487, 0.9596], ["O", 0.9105, 0.8523, 0.5768], ["Al", 0.7059, 0.3016, 0.7773], ["O", 0.5043, 0.6766, 0.6326], ["O", 0.3295, 0.7318, 0.8874], ["O", 0.3505, 0.9292, 0.7825], ["O", 0.7639, 0.0012, 0.5289], ["O", 0.3142, 0.0047, 0.5512], ["O", 0.6624, 0.9205, 0.9421], ["O", 0.9152, 0.5207, 0.7135], ["Al", 0.2284, 0.2592, 0.5341], ["Al", 0.3439, 0.6475, 0.6244], ["O", 0.8624, 0.9163, 0.793], ["Al", 0.4529, 0.808, 0.7686], ["O", 0.3272, 0.4849, 0.6431], ["O", 0.0778, 0.4624, 0.6457], ["Al", 0.4956, 0.2459, 0.9116], ["O", 0.773, 0.1281, 0.9413], ["O", 0.7202, 0.2378, 0.6114], ["Al", 0.2228, 0.3069, 0.9335], ["O", 0.939, 0.2212, 0.6633], ["Al", 0.813, 0.8682, 0.6788], ["Al", 0.3846, 0.3987, 0.604], ["Al", 0.3239, 0.3181, 0.8357], ["O", 0.4575, 0.3341, 0.8643], ["O", 0.5787, 0.1328, 0.8864], ["Al", 0.9644, 0.3914, 0.6787], ["Al", 0.2319, 0.7283, 0.5534], ["Al", 0.8955, 0.458, 0.7658], ["O", 0.1784, 0.0533, 0.4675], ["O", 0.6523, 0.853, 0.6665], ["O", 0.7344, 0.0039, 0.8579], ["O", 0.1835, 0.6231, 0.5909], ["O", 0.0587, 0.3347, 0.7237], ["O", 0.1149, 0.816, 0.912], ["O", 0.2996, 0.3508, 0.7801], ["Al", 0.7478, 0.8312, 0.7719], ["O", 0.5094, 0.9935, 0.4899], ["Al", 0.9856, 0.9698, 0.6041], ["O", 0.8098, 0.7613, 0.4989], ["O", 0.9262, 0.1082, 0.5864], ["O", 0.64, 0.3732, 0.6912], ["Al", 0.7158, 0.6346, 0.5183], ["Al", 0.4169, 0.3506, 0.7397], ["O", 0.5614, 0.2186, 0.9644], ["Al", 0.6536, 0.131, 0.8339], ["O", 0.1225, 0.2043, 0.9658], ["O", 0.2673, 0.95, 0.9487], ["Al", 0.9174, 0.4018, 0.5189], ["O", 0.5834, 0.7618, 0.8884], ["O", 0.8394, 0.4053, 0.6424], ["O", 0.3803, 0.2485, 0.7008], ["O", 0.818, 0.7808, 0.7265], ["O", 0.9308, 0.5907, 0.5952], ["O", 0.9834, 0.9831, 0.5049], ["O", 0.1283, 0.9484, 0.5853], ["O", 0.1909, 0.7981, 0.8295], ["O", 0.0573, 0.4838, 0.5363], ["Al", 0.6066, 0.395, 0.8605], ["O", 0.4228, 0.7945, 0.9539], ["Al", 0.6045, 0.683, 0.8409], ["Al", 0.5825, 0.6169, 0.5887], ["Al", 0.3072, 0.6857, 0.833], ["O", 0.1221, 0.5843, 0.4583], ["O", 0.0503, 0.5628, 0.8812], ["Al", 0.8207, 0.4781, 0.5897], ["O", 0.9038, 0.8744, 0.9685], ["O", 0.661, 0.1345, 0.4603], ["O", 0.8328, 0.35, 0.9752], ["O", 0.3043, 0.1549, 0.8288], ["O", 0.6368, 0.3547, 0.9128], ["O", 0.3462, 0.1969, 0.5045], ["Al", 0.571, 0.722, 0.6796], ["Al", 0.4348, 0.5565, 0.5236], ["O", 0.6684, 0.6019, 0.4634], ["O", 0.8634, 0.3036, 0.7644], ["O", 0.7029, 0.1371, 0.776], ["O", 0.3207, 0.0302, 0.6447], ["Al", 0.174, 0.5038, 0.5012], ["O", 0.5441, 0.0868, 0.6381], ["Al", 0.3885, 0.025, 0.8244], ["O", 0.5574, 0.3409, 0.7638], ["O", 0.7646, 0.0244, 0.6925], ["Al", 0.821, 0.6394, 0.6992], ["O", 0.7217, 0.6964, 0.5754], ["O", 0.1009, 0.9936, 0.8089], ["Al", 0.2813, 0.9461, 0.6025], ["O", 0.6521, 0.6743, 0.9711], ["O", 0.2006, 0.343, 0.8716], ["Al", 0.6887, 0.7701, 0.9288], ["O", 0.4306, 0.5333, 0.5781], ["O", 0.9402, 0.9569, 0.6566], ["Al", 0.1499, 0.1272, 0.8313], ["Al", 0.8548, 0.7219, 0.5999], ["Al", 0.1594, 0.4099, 0.7607], ["O", 0.1331, 0.4326, 0.9492], ["Al", 0.1096, 0.8982, 0.862], ["Al", 0.9946, 0.2272, 0.7585], ["Al", 0.2031, 0.5227, 0.6715], ["O", 0.7974, 0.5023, 0.533], ["O", 0.9197, 0.3544, 0.5746], ["Al", 0.3431, 0.6272, 0.7241], ["O", 0.9112, 0.4212, 0.463], ["O", 0.5145, 0.0466, 0.7125], ["O", 0.3992, 0.9616, 0.8762], ["O", 0.2708, 0.6688, 0.674], ["O", 0.6679, 0.6127, 0.7004], ["Al", 0.8614, 0.888, 0.5249], ["O", 0.8118, 0.7685, 0.8974], ["O", 0.6897, 0.2868, 0.8331], ["Al", 0.6129, 0.4763, 0.7302], ["O", 0.4652, 0.743, 0.7181], ["O", 0.851, 0.7305, 0.6541], ["O", 0.3479, 0.3604, 0.9704], ["Al", 0.2543, 0.7814, 0.9358], ["O", 0.6174, 0.5372, 0.8474], ["Al", 0.9554, 0.8019, 0.9189], ["Al", 0.7137, 0.2701, 0.95], ["Al", 0.9085, 0.0865, 0.6874], ["Al", 0.6845, 0.0398, 0.9087], ["Al", 0.1655, 0.992, 0.525], ["Al", 0.0681, 0.5186, 0.5915], ["Al", 0.4482, 0.8222, 0.8994], ["Al", 0.2952, 0.0458, 0.9072], ["O", 0.5227, 0.0749, 0.809], ["O", 0.8809, 0.2414, 0.5063], ["O", 0.3019, 0.7175, 0.7675], ["O", 0.196, 0.3551, 0.4914], ["O", 0.2725, 0.3334, 0.577], ["O", 0.5538, 0.1309, 0.5492], ["Al", 0.8193, 0.8699, 0.8488], ["O", 0.4528, 0.4596, 0.4836], ["Al", 0.4214, 0.0788, 0.5241]]}, "structure_after_r2scan": {"lattice_angstrom": [[11.355, 0.0, 0.0], [0.0, 11.355, 0.0], [0.0, 0.0, 32.072]], "sites_fractional": [["Ga", 0.0327, 0.0016, 0.4437], ["In", 0.2492, 0.2188, 0.4498], ["Ga", 0.0022, 0.4896, 0.4298], ["In", 0.2201, 0.727, 0.4546], ["Ga", 0.534, 0.0327, 0.4356], ["In", 0.7868, 0.2576, 0.4476], ["Ga", 0.5323, 0.5086, 0.4407], ["In", 0.7482, 0.7321, 0.438], ["P", 0.1287, 0.3562, 0.3964], ["P", 0.3914, 0.1321, 0.3974], ["P", 0.1158, 0.8573, 0.4003], ["P", 0.3904, 0.6366, 0.4048], ["P", 0.6302, 0.3654, 0.4002], ["P", 0.9053, 0.1227, 0.4013], ["P", 0.6221, 0.8758, 0.3986], ["P", 0.8907, 0.627, 0.3928], ["Ga", 0.0056, 0.2499, 0.3527], ["In", 0.2505, 0.997, 0.3563], ["Ga", 0.0021, 0.7512, 0.3513], ["In", 0.2578, 0.5042, 0.3573], ["Ga", 0.5064, 0.2562, 0.3537], ["In", 0.759, 0.0053, 0.3555], ["Ga", 0.4975, 0.7521, 0.3551], ["In", 0.748, 0.4971, 0.3534], ["P", 0.1144, 0.125, 0.3098], ["P", 0.3856, 0.375, 0.3098], ["P", 0.1144, 0.625, 0.3098], ["P", 0.3856, 0.875, 0.3098], ["P", 0.6144, 0.125, 0.3098], ["P", 0.8856, 0.375, 0.3098], ["P", 0.6144, 0.625, 0.3098], ["P", 0.8856, 0.875, 0.3098], ["Ga", 0.0, 0.0, 0.2655], ["In", 0.25, 0.25, 0.2655], ["Ga", 0.0, 0.5, 0.2655], ["In", 0.25, 0.75, 0.2655], ["Ga", 0.5, 0.0, 0.2655], ["In", 0.75, 0.25, 0.2655], ["Ga", 0.5, 0.5, 0.2655], ["In", 0.75, 0.75, 0.2655], ["P", 0.1144, 0.375, 0.2213], ["P", 0.3856, 0.125, 0.2213], ["P", 0.1144, 0.875, 0.2213], ["P", 0.3856, 0.625, 0.2213], ["P", 0.6144, 0.375, 0.2213], ["P", 0.8856, 0.125, 0.2213], ["P", 0.6144, 0.875, 0.2213], ["P", 0.8856, 0.625, 0.2213], ["Ga", 0.0, 0.25, 0.177], ["In", 0.25, 0.0, 0.177], ["Ga", 0.0, 0.75, 0.177], ["In", 0.25, 0.5, 0.177], ["Ga", 0.5, 0.25, 0.177], ["In", 0.75, 0.0, 0.177], ["Ga", 0.5, 0.75, 0.177], ["In", 0.75, 0.5, 0.177], ["P", 0.1144, 0.125, 0.1328], ["P", 0.3856, 0.375, 0.1328], ["P", 0.1144, 0.625, 0.1328], ["P", 0.3856, 0.875, 0.1328], ["P", 0.6144, 0.125, 0.1328], ["P", 0.8856, 0.375, 0.1328], ["P", 0.6144, 0.625, 0.1328], ["P", 0.8856, 0.875, 0.1328], ["Ga", 0.9933, 0.005, 0.0875], ["In", 0.2405, 0.257, 0.0888], ["Ga", 0.9946, 0.505, 0.0909], ["In", 0.2482, 0.7544, 0.0867], ["Ga", 0.4949, 0.0043, 0.0872], ["In", 0.748, 0.2499, 0.0843], ["Ga", 0.4986, 0.5033, 0.0902], ["In", 0.7369, 0.762, 0.0889], ["P", 0.1069, 0.3911, 0.0459], ["P", 0.3626, 0.1223, 0.0434], ["P", 0.1022, 0.874, 0.0425], ["P", 0.3925, 0.6271, 0.0449], ["P", 0.5976, 0.3824, 0.0425], ["P", 0.8938, 0.133, 0.039], ["P", 0.6133, 0.8897, 0.0407], ["P", 0.8683, 0.621, 0.0488], ["Ga", 0.0039, 0.2943, 0.9892], ["In", 0.1945, 0.0359, 0.9983], ["Ga", 0.967, 0.7491, 0.0045], ["In", 0.258, 0.4998, 0.002], ["Ga", 0.4503, 0.2718, 0.0038], ["In", 0.7766, 0.9886, 0.9934], ["Ga", 0.5115, 0.7427, 0.9997], ["In", 0.7399, 0.5088, 0.9982], ["Al", 0.5981, 0.9789, 0.6765], ["O", 0.9554, 0.0636, 0.7382], ["O", 0.1019, 0.1361, 0.5386], ["O", 0.9627, 0.6526, 0.9563], ["Al", 0.198, 0.8233, 0.7778], ["O", 0.2765, 0.5991, 0.5191], ["O", 0.0773, 0.8403, 0.7468], ["O", 0.7146, 0.7413, 0.8217], ["Al", 0.8607, 0.2289, 0.6142], ["O", 0.4562, 0.7143, 0.8191], ["O", 0.3066, 0.7787, 0.597], ["O", 0.6552, 0.4721, 0.6074], ["Al", 0.5747, 0.0259, 0.762], ["Al", 0.1141, 0.4658, 0.8479], ["Al", 0.6318, 0.0555, 0.511], ["Al", 0.5645, 0.1663, 0.6027], ["Al", 0.3946, 0.0999, 0.6783], ["O", 0.2079, 0.4821, 0.7282], ["O", 0.5912, 0.8681, 0.7647], ["O", 0.1788, 0.8135, 0.5148], ["O", 0.2476, 0.5265, 0.8336], ["Al", 0.6514, 0.3508, 0.6427], ["O", 0.4983, 0.2962, 0.6197], ["O", 0.0294, 0.4481, 0.7967], ["O", 0.5455, 0.626, 0.5334], ["O", 0.9459, 0.8805, 0.8727], ["O", 0.4402, 0.4866, 0.7306], ["O", 0.7263, 0.4542, 0.7698], ["O", 0.3336, 0.1747, 0.9214], ["Al", 0.9842, 0.9367, 0.7712], ["O", 0.1513, 0.0322, 0.8805], ["O", 0.0845, 0.2189, 0.7976], ["Al", 0.9467, 0.1171, 0.5337], ["Al", 0.0677, 0.5522, 0.9351], ["O", 0.1959, 0.6228, 0.9591], ["O", 0.8939, 0.8356, 0.5787], ["Al", 0.6943, 0.2813, 0.7786], ["O", 0.4843, 0.6525, 0.6336], ["O", 0.3186, 0.7161, 0.8892], ["O", 0.338, 0.91, 0.7832], ["O", 0.7515, 0.9853, 0.5285], ["O", 0.3005, 0.9898, 0.554], ["O", 0.6568, 0.9081, 0.944], ["O", 0.9008, 0.5009, 0.7154], ["Al", 0.216, 0.2431, 0.5373], ["Al", 0.3207, 0.6373, 0.6291], ["O", 0.8505, 0.8945, 0.7947], ["Al", 0.4413, 0.7893, 0.7699], ["O", 0.3116, 0.473, 0.6427], ["O", 0.0645, 0.4453, 0.6476], ["Al", 0.4882, 0.2305, 0.9125], ["O", 0.7635, 0.1186, 0.9425], ["O", 0.7056, 0.2163, 0.6145], ["Al", 0.2134, 0.2903, 0.9341], ["O", 0.9207, 0.2002, 0.6653], ["Al", 0.7939, 0.8467, 0.6804], ["Al", 0.3725, 0.3781, 0.6063], ["Al", 0.3142, 0.298, 0.838], ["O", 0.4474, 0.3166, 0.8656], ["O", 0.5686, 0.1158, 0.888], ["Al", 0.95, 0.373, 0.68], ["Al", 0.2223, 0.7146, 0.5555], ["Al", 0.8841, 0.4371, 0.7675], ["O", 0.1701, 0.0423, 0.4697], ["O", 0.633, 0.8297, 0.668], ["O", 0.7249, 0.9875, 0.8596], ["O", 0.171, 0.611, 0.5934], ["O", 0.0429, 0.3151, 0.7242], ["O", 0.1036, 0.8, 0.9135], ["O", 0.2907, 0.3329, 0.7836], ["Al", 0.7344, 0.8112, 0.7738], ["O", 0.4974, 0.9838, 0.4905], ["Al", 0.9691, 0.9525, 0.6061], ["O", 0.7991, 0.7454, 0.5016], ["O", 0.912, 0.0909, 0.5876], ["O", 0.6344, 0.3494, 0.6946], ["Al", 0.7021, 0.6198, 0.5202], ["Al", 0.4041, 0.3311, 0.7428], ["O", 0.5532, 0.2102, 0.9656], ["Al", 0.6419, 0.1119, 0.8351], ["O", 0.1232, 0.1866, 0.9664], ["O", 0.2574, 0.9338, 0.9495], ["Al", 0.9049, 0.3873, 0.5208], ["O", 0.5718, 0.7465, 0.8906], ["O", 0.8266, 0.3868, 0.644], ["O", 0.3642, 0.2294, 0.7042], ["O", 0.8018, 0.7594, 0.7282], ["O", 0.916, 0.574, 0.5971], ["O", 0.9743, 0.9681, 0.5073], ["O", 0.1122, 0.9333, 0.5873], ["O", 0.1796, 0.7872, 0.8312], ["O", 0.0449, 0.4687, 0.5395], ["Al", 0.5958, 0.3783, 0.8605], ["O", 0.4122, 0.7781, 0.9558], ["Al", 0.5907, 0.6672, 0.8431], ["Al", 0.5645, 0.5908, 0.5894], ["Al", 0.2942, 0.6715, 0.8349], ["O", 0.1115, 0.5754, 0.4618], ["O", 0.0351, 0.5421, 0.8836], ["Al", 0.8062, 0.4602, 0.5914], ["O", 0.8991, 0.8637, 0.97], ["O", 0.6501, 0.1283, 0.4628], ["O", 0.8238, 0.3479, 0.974], ["O", 0.2942, 0.1361, 0.8305], ["O", 0.6271, 0.3415, 0.9128], ["O", 0.3352, 0.1825, 0.5077], ["Al", 0.5537, 0.6971, 0.6806], ["Al", 0.4239, 0.5346, 0.5234], ["O", 0.6586, 0.5926, 0.4645], ["O", 0.853, 0.2823, 0.7679], ["O", 0.6905, 0.1172, 0.7772], ["O", 0.2991, 0.0117, 0.6492], ["Al", 0.1613, 0.4916, 0.5043], ["O", 0.5246, 0.0644, 0.6402], ["Al", 0.3768, 0.005, 0.8254], ["O", 0.5447, 0.3203, 0.7663], ["O", 0.744, 0.0015, 0.695], ["Al", 0.8056, 0.6184, 0.7007], ["O", 0.7049, 0.6753, 0.5776], ["O", 0.0789, 0.9821, 0.8115], ["Al", 0.2637, 0.933, 0.6054], ["O", 0.6467, 0.6658, 0.9733], ["O", 0.1908, 0.3261, 0.874], ["Al", 0.6792, 0.7586, 0.9301], ["O", 0.4284, 0.4965, 0.5761], ["O", 0.9199, 0.9372, 0.6581], ["Al", 0.1391, 0.1121, 0.8314], ["Al", 0.8379, 0.7043, 0.6014], ["Al", 0.1457, 0.3784, 0.7636], ["O", 0.0954, 0.4018, 0.9516], ["Al", 0.0965, 0.8862, 0.8636], ["Al", 0.9817, 0.2057, 0.7582], ["Al", 0.1906, 0.4983, 0.6747], ["O", 0.7832, 0.4861, 0.5345], ["O", 0.9019, 0.3354, 0.5758], ["Al", 0.3293, 0.6031, 0.7276], ["O", 0.9029, 0.4106, 0.4648], ["O", 0.4968, 0.0254, 0.7149], ["O", 0.3866, 0.9447, 0.8774], ["O", 0.2518, 0.6475, 0.6791], ["O", 0.6525, 0.59, 0.7016], ["Al", 0.8505, 0.8733, 0.5265], ["O", 0.8021, 0.7508, 0.8991], ["O", 0.6784, 0.2674, 0.8344], ["Al", 0.6011, 0.4543, 0.7322], ["O", 0.4506, 0.7202, 0.7201], ["O", 0.833, 0.7101, 0.6557], ["O", 0.3327, 0.3539, 0.9707], ["Al", 0.2415, 0.7613, 0.9366], ["O", 0.6025, 0.5214, 0.8484], ["Al", 0.945, 0.7872, 0.9205], ["Al", 0.7065, 0.2621, 0.9503], ["Al", 0.887, 0.066, 0.6889], ["Al", 0.6768, 0.0266, 0.9103], ["Al", 0.1513, 0.978, 0.527], ["Al", 0.0551, 0.5069, 0.5943], ["Al", 0.4363, 0.8072, 0.9012], ["Al", 0.2847, 0.0311, 0.9084], ["O", 0.5116, 0.0537, 0.8107], ["O", 0.8713, 0.2275, 0.507], ["O", 0.2883, 0.6952, 0.7706], ["O", 0.1882, 0.3437, 0.4952], ["O", 0.2591, 0.3058, 0.5824], ["O", 0.5412, 0.1135, 0.5522], ["Al", 0.8083, 0.8527, 0.8503], ["O", 0.4397, 0.4466, 0.4807], ["Al", 0.4087, 0.0626, 0.5266]]}, "definitions": "The barrier for holes is the channel's valence edge less the insulator's, and that for electrons is the insulator's conduction edge less the channel's. By our own rule, the glass's valence edge passes over one filled level for every 20 anions, which in oxides usually puts it 0.2 to 0.7 eV under the highest, and with nitrogen can put it further. Its conduction edge passes over up to as many empty levels that are spread over fewer than ten atoms.", "run_times": ["r²SCAN and HSE06 on the channel's crystal in our DFT code (8 atoms): 85 s on 16 vCPUs (Intel Xeon).", "melt, quench and vibrations of the glass with PET-MAD, 6 runs (125 atoms): 1,840 to 2,189 s each on 4 vCPUs (Intel Xeon).", "r²SCAN relaxation of the glass in our DFT code, 6 runs (125 atoms): 111 to 282 s each on 16 vCPUs (AMD EPYC, Intel Xeon).", "levels of the glass in our DFT code, once with HSE06 and twice with dielectric-dependent PBE0, 6 runs (125 atoms): 141 to 354 s each on 16 vCPUs (AMD EPYC, Intel Xeon).", "melt and quench of the insulator on the channel with PET-MAD, 10 runs (255 atoms): 770 to 1,916 s each on 16 vCPUs (AMD EPYC, Intel Xeon).", "r²SCAN relaxation of the stack in our DFT code, 10 runs (255 atoms): 123 to 372 s each on 16 vCPUs (AMD EPYC)."]}